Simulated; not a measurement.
{"formula": "K4Cu3CdF12", "space_group": "Im-3m", "property": "relaxed structure and formation energy", "method": {"name": "r²SCAN", "program": "dft", "known_error": "On oxides and halides in our tests, it missed measured formation enthalpies by 0.07 eV per atom and volumes by 1% on average. Its competing phases and elements may have used any of our builds. Put on one zero, their energies agreed within 0.13 meV per atom in nine of ten, but about one magnetic run in fifty ended in another state."}, "notes": ["A learned potential took the relaxation's first steps, and DFT finished it. No distortion of lower symmetry was looked for, except any that an order of spins or orbitals brings, so the crystal may be unstable against one.", "The hull is built from a list of measured and predicted phases of these elements, in the same method. Most of those were relaxed by a learned potential and then loosely by DFT, which in a few left the potential's cell as it was.", "In our tests the cohesive energies of 22 transition metals missed by 0.4 eV per atom on average, and a compound carries its elements' errors in proportion.", "A label such as F1 counts that element's sites, in the structure's order.", "The formation energy is relative to bcc K, fcc Cu, hcp Cd and F₂ molecules.", "Our list of phases has no other structure of this formula, so none was compared.", "Without a U, r²SCAN can turn an insulating oxide or halide with moments into a metal.", "r²SCAN can give a metal moments that are too large, or that the real one lacks, and can choose the wrong order."], "caution": "Some of these results are doubtful; see the notes after them.", "structure": {"cell": {"a": 8.21}, "sites": [["K", "8c", 0.25, 0.25, 0.25], ["Cu", "6b", 0, 0.5, 0.5], ["Cd", "2a", 0, 0, 0], ["F", "12d", 0.25, 0, 0.5], ["F", "12e", 0.2653, 0, 0]], "relaxed_in": "r²SCAN", "before_relaxation": {"source": "a calculated one from the Alexandria database", "space_group": "Im-3m", "cell": {"a": 8.351}, "sites": [["K", "8c", 0.25, 0.25, 0.25], ["Cu", "6b", 0, 0.5, 0.5], ["Cd", "2a", 0, 0, 0], ["F", "12d", 0.25, 0, 0.5], ["F", "12e", 0.2644, 0, 0]]}}, "values": {"formation_energy_eV_per_atom": -2.438, "energy_above_hull_meV_per_atom": 32, "cohesive_energy_eV_per_atom": 3.77, "band_gap_eV": 0.0, "states_at_fermi_level_per_eV_per_atom": 0.15, "unenhanced_sommerfeld_coefficient_mJ_per_K2_per_mol_of_atoms": 0.36, "density_g_per_cm3": 4.13, "volume_Å3_per_atom": 13.83, "magnetic_order": "ferromagnetic", "kind_of_order_is_decided_in_this_method": true, "net_moment_μB_per_formula_unit": 3.0, "dimensions_of_bonding": 3, "is_polar": false, "nearest_neighbours_Å": {"Cu–F": 1.93, "Cd–F": 2.18, "K–F": 2.9}, "neighbours": {"K": "12 F (6 at 2.90 and 6 at 2.91 Å) [KF₁₂ cuboctahedron]", "Cu": "6 F (2 at 1.93 and 4 at 2.05 Å) [CuF₆ octahedron]", "Cd": "6 F at 2.18 Å [CdF₆ octahedron]", "F1": "2 Cu at 2.05 Å (180° apart) and 4 K at 2.90 Å", "F2": "1 Cu at 1.93 Å, 1 Cd at 2.18 Å (Cu–F–Cd 180°) and 4 K at 2.91 Å"}, "shortest_distances_of_other_pairs_Å": {"K–Cu": 3.55, "K–Cd": 3.55}, "lowest_mixture_of_other_formulas": [{"formula": "KCuF3", "space_group": "I4/mcm", "share_of_atoms": 0.75, "formation_energy_eV_per_atom": -2.39, "structure_is_from": "the Materials Project"}, {"formula": "KCdF3", "space_group": "Pnma", "share_of_atoms": 0.25, "formation_energy_eV_per_atom": -2.707, "structure_is_from": "the Materials Project"}], "energy_above_that_mixture_meV_per_atom": 32}, "notes_on_the_results": {"notes": ["The states at the Fermi level are averaged over about 0.1 eV. Its bands overlap so little that this average may be what gives it most of them, so they and the Sommerfeld coefficient are only rough.", "Through its 6 F, Cu shares corners with 4 Cu (Cu–F–Cu 180°) and 2 Cd. Through its 6 F, Cd shares corners with 6 Cu. That count leaves out K.", "The Cu ions lie on a symmetry axis and, by a rough count from the net moment, may have their d level partly filled, and no run started from a Jahn–Teller distortion that alternates from ion to ion. So r²SCAN could have missed a gap that needs such a distortion, or an order of the orbitals or charges.", "Any gap is under 0.05 eV, as the valence and conduction bands touch or nearly do."]}, "run_times": {"relaxation_and_ground_state": ["The learned potential PET-MAD, first guess at the structure, which DFT may not use (20 atoms): 20 s on 4 vCPUs (Intel Xeon).", "r²SCAN single point, 5 runs: from 10 s (20 atoms, 4×4×4 k-mesh, light settings) to 32 s (40 atoms, 32 k-points, spin-polarised, light settings) on 4 vCPUs (Intel Xeon), summing to 1.8 min.", "r²SCAN single point, 7 runs (spin-polarised): from 15 s (20 atoms, 7×7×7 k-mesh) to 2.9 min (80 atoms, 128 k-points) on 16 vCPUs (Intel Xeon), summing to 6.7 min.", "r²SCAN relaxation (20 atoms, 6×6×6 k-mesh, spin-polarised, 5 steps): 15 s on 16 vCPUs (Intel Xeon).", "r²SCAN single point with band energies, 5 runs (20 atoms, 8×8×8 k-mesh, spin-polarised): from 18 s (bands at 2 k-points) to 30 s (bands at 26 k-points) on 16 vCPUs, summing to 1.9 min.", "Together these used 2.5 vCPU-hours."]}}